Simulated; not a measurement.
{"formula": "SrSnS2", "space_group": "P4/mmm", "property": "band gap", "method": {"name": "HSE06, without phonons or spin–orbit coupling, but for the values that name the coupling", "program": "dft", "known_error": "In our tests on 27 semiconductors to which it gave under 1 eV, HSE06 missed the measured gap by 0.2 eV on average."}, "notes": ["The change that spin–orbit coupling makes to the gap is from HSE06 made self-consistent with it.", "In our tests on 16 gaps under 4 eV, HSE06 with the coupling was 0.2 eV narrower than measured on average, and it can be 1 eV narrower in an ionic crystal."], "caution": "Some of these results are doubtful; see the notes after them.", "structure": {"cell": {"a": 4.177, "c": 5.902}, "sites": [["Sr", "1a", 0, 0, 0], ["Sn", "1d", 0.5, 0.5, 0.5], ["S", "1b", 0, 0, 0.5], ["S", "1c", 0.5, 0.5, 0]], "relaxed_in": "r²SCAN+rVV10", "starting_structure": "a calculated one from the Open Quantum Materials Database"}, "values": {"band_gap_eV": 0.26, "gap_type": "direct", "valence_top_at": "R", "conduction_bottom_at": "R", "least_direct_gap_eV": 0.26, "band_gap_with_spin_orbit_eV": 0.17, "least_direct_gap_with_spin_orbit_eV": 0.17}, "ground_state": {"method": "r²SCAN+rVV10", "program": "dft", "energy_above_hull_meV_per_atom": 51, "band_gap_eV": 0.06, "band_gap_with_spin_orbit_eV": 0.0, "magnetic_order": "none"}, "notes_on_the_results": {"notes": ["In so narrow a gap the coupling may have inverted the bands, which this calculation doesn't check.", "The remaining notes are on the crystal's structure and ground state.", "The crystal lies 51 meV per atom above another structure of this formula, one built by analogy with a form of BaSnS₂, in space group P2_1/c."]}, "run_times": {"this_property": ["HSE06 single point with band energies, 3 runs (4 atoms, 245 k-points): from 10 s (bands at 1 k-point) to 14 s (bands at 7 k-points) on 16 vCPUs (AMD EPYC), summing to 37 s.", "HSE06+SOC single point with band energies, 3 runs (4 atoms, 245 k-points): from 58 s (bands at 1 k-point) to 73 s (bands at 7 k-points) on 16 vCPUs (AMD EPYC), summing to 3.2 min.", "Together these used 61 vCPU-minutes."]}}